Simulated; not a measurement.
{"formula": "Mg2TaN3", "space_group": "C2/c", "property": "electronic permittivity and Born charges", "method": {"name": "HSE06 perturbation theory, with the ions held, on the structure from r²SCAN", "program": "dft", "known_error": "In our tests of HSE06 on 19 crystals without moments, the electronic permittivity was typically 2% from the measured one, and at worst 35% too low."}, "notes": ["Those differ slightly, which adds to the error of any difference between the runs, and can by itself fail a check.", "The indices and the reflectance, at normal incidence, hold well below the gap and above the vibrations, and the polarisability is by Clausius and Mossotti's relation. A single permittivity is a mean over directions, and the single index and the reflectance follow from the mean electronic permittivity. The principal indices are listed lowest first, and the birefringence is their spread.", "Tensors have x along a and y in the plane of a and b, and a Born tensor is that of the atom at its site's listed position, with a row for each direction of the field. An element's sites are numbered in the structure's order.", "The structure's stability wasn't tested in HSE06.", "The values leave out spin–orbit coupling.", "The remaining notes are on the crystal's structure and ground state.", "The gap in r²SCAN is typically 20 to 30% too narrow, by our tests."], "caution": "Some of these results are doubtful; see the notes after them.", "structure": {"cell": {"a": 9.463, "b": 6.16, "c": 5.681, "beta": 117.45}, "sites": [["Mg", "8f", 0.1642, 0.08, 0.0759], ["Ta", "4e", 0, 0.4109, 0.25], ["N", "4e", 0, 0.0994, 0.25], ["N", "8f", 0.156, 0.431, 0.0748]], "relaxed_in": "r²SCAN", "starting_structure": "a guess, made by putting other elements into another crystal's structure, and relaxing or resizing it with learned potentials"}, "values": {"electronic_permittivity": 5.29, "refractive_index": 2.3, "principal_refractive_indices": [2.166, 2.243, 2.48], "birefringence": 0.313, "reflectance_below_the_gap": 0.155, "electronic_polarisability_Å3_per_formula_unit": 10.3, "electronic_permittivity_tensor": [[5.22, 0, -0.7], [0, 5.03, 0], [-0.7, 0, 5.62]], "born_charges_e": [{"site": "Mg", "mean": 2.06, "tensor": [[2.34, -0.37, 0.05], [-0.32, 2.02, 0.56], [0.09, -0.14, 1.82]]}, {"site": "Ta", "mean": 4.74, "tensor": [[4.62, 0, -1.75], [0, 3.9, 0], [-1.9, 0, 5.71]]}, {"site": "N1", "mean": -2.75, "tensor": [[-2.39, 0, 0.14], [0, -4.14, 0], [0.44, 0, -1.73]]}, {"site": "N2", "mean": -3.05, "tensor": [[-3.45, 0.05, 0.76], [0.05, -1.89, 0.71], [0.64, 1.11, -3.81]]}]}, "ground_state": {"method": "r²SCAN", "program": "dft", "energy_above_hull_meV_per_atom": 0, "magnetic_order": "none"}, "notes_on_the_results": {"notes": ["The field's k-mesh was a little too coarse. So HSE06's response is corrected by two thirds of the change that r²SCAN shows from that mesh to a converged one, since HSE06's electronic permittivity changed by about that share in our tests. Uncorrected, the mean electronic permittivity is 5.21."]}, "run_times": {"this_property": ["HSE06 single point (12 atoms, 30 k-points): 10 s on 16 vCPUs (AMD EPYC).", "HSE06 DFPT permittivity and Born charges with their ground state (12 atoms, 30 k-points): 6.4 min on 16 vCPUs (AMD EPYC).", "r²SCAN DFPT permittivity and Born charges with their ground state (12 atoms, 30 k-points): 35 s on 16 vCPUs (AMD EPYC).", "r²SCAN DFPT permittivity and Born charges with their ground state (12 atoms, 105 k-points, further k-points of its own for the field's response): 11 s on 16 vCPUs (AMD EPYC).", "Together these used 2.0 vCPU-hours."]}}